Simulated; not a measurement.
{"formula": "Pb3(B3O7)(NO3)", "space_group": "Pnma", "property": "relaxed structure and ground state", "method": {"name": "B3LYP", "program": "dft", "in_general": "The crystal is relaxed with density functional theory in a plane-wave PAW code, using B3LYP, a hybrid functional that was fitted to molecules, with a fifth of exact exchange, with spin. DFT starts from a learned potential's guess (PET-MAD or PET-OMat) where that lies near the starting structure, and from the starting structure too where the guess goes far. A few collinear magnetic orders are tried wherever a moment survives, and the relaxation keeps the starting symmetry unless such an order lowers it. All this is at 0 K, for perfectly ordered crystals, without zero-point energy, spin–orbit coupling, a Hubbard U or long-range dispersion forces. Here r²SCAN relaxes each crystal first and searches its magnetic orders. B3LYP then relaxes it again on a coarser k-mesh, and its energy is corrected to the usual mesh by the change that r²SCAN shows between the two. In HSE06, where we tested it, that leaves an error of about 2 meV per atom in an insulator, and up to 20 in a metal. Where both functionals give a crystal no moments and a gap of over 0.15 eV, and r²SCAN shows that the coarser mesh displaces its structure, that is corrected in the same way.", "caveats": ["Spin–orbit coupling, which is left out, may narrow this gap. In our tests on 186 insulators with lead, pooled over methods from PBE and r²SCAN to hybrids and G₀W₀, it took 0.3 eV off the gap in the median, and up to 1.4."]}, "structure": {"cell": {"a": 10.698, "b": 8.177, "c": 11.406}, "sites": [["Pb", "4c", 0.2268, 0.25, 0.0459], ["Pb", "8d", 0.0796, 0.5261, 0.7665], ["B", "4c", 0.1588, 0.25, 0.3111], ["B", "8d", 0.1318, 0.1012, 0.5007], ["N", "4c", 0.3986, 0.25, 0.5883], ["O", "4c", 0.051, 0.25, 0.2299], ["O", "4c", 0.1143, 0.25, 0.5585], ["O", "4c", 0.2762, 0.25, 0.2414], ["O", "4c", 0.3929, 0.25, 0.6977], ["O", "8d", 0.0963, 0.6174, 0.0338], ["O", "8d", 0.1287, 0.5389, 0.5653], ["O", "8d", 0.1555, 0.0998, 0.3832]], "relaxed_in": "B3LYP", "starting_structure": "a measured one from the Crystallography Open Database", "before_relaxation": {"space_group": "Pnma", "cell": {"a": 10.348, "b": 7.891, "c": 11.212}, "sites": [["Pb", "4c", 0.2237, 0.25, 0.0362], ["Pb", "8d", 0.0867, 0.5191, 0.7647], ["B", "4c", 0.1539, 0.25, 0.3043], ["B", "8d", 0.1232, 0.0974, 0.4963], ["N", "4c", 0.3838, 0.25, 0.5942], ["O", "4c", 0.0437, 0.25, 0.2223], ["O", "4c", 0.1002, 0.25, 0.5538], ["O", "4c", 0.2734, 0.25, 0.2332], ["O", "4c", 0.3616, 0.25, 0.7012], ["O", "8d", 0.1024, 0.6151, 0.0377], ["O", "8d", 0.1209, 0.5484, 0.561], ["O", "8d", 0.1527, 0.0952, 0.3767]]}}, "values": {"volume_Å3_per_atom": 14.67, "density_g_per_cm3": 5.51, "formation_energy_eV_per_atom": -1.73, "band_gap_eV": 4.91, "least_direct_gap_eV": 4.91, "magnetic_order": "none"}, "measured": ["Measured at an unlisted temperature: a = 10.348 Å, b = 7.891 Å and c = 11.212 Å (Song et al., Inorganic Chemistry, 2013; COD 4335616). The relaxed volume is 9.0% larger. In the measured cell, the relaxed fractional coordinates put the farthest atom 0.33 Å from its measured place."], "notes_on_the_results": {"notes": ["Relaxed Pb₃(B₃O₇)(NO₃): space group Pnma, 68 atoms in the primitive cell, 14.67 Å³ per atom, 5.51 g/cm³", "Neighbours: Pb1 has 4 O (1 at 2.29, 2 at 2.33 and 1 at 2.82 Å) [distorted PbO₃ trigonal pyramid; 2 more O at 3.32 Å]. Pb2 has 3 O (1 at 2.30, 1 at 2.36 and 1 at 2.41 Å) [distorted PbO₃ trigonal pyramid]. B1 has 4 O (3 at 1.48 and 1 at 1.49 Å). B2 has 3 O (2 at 1.36 and 1 at 1.40 Å). N has 3 O at 1.25 Å. O1 has 1 B at 1.48 Å and 3 Pb (2 at 2.30 and 1 at 2.82 Å). O2 and O7 have 2 B at 1.36 to 1.48 Å (121 to 123° apart). O3 has 1 B at 1.49 Å and 3 Pb (1 at 2.29 and 2 at 2.41 Å). O4 and O5 have 1 N at 1.25 Å. O6 has 1 B at 1.36 Å and 2 Pb at 2.33 and 2.36 Å. The shortest Pb–B distance is 3.11 Å and Pb–Pb 3.66 Å.", "Formation energy: −1.730 eV per atom, from fcc Pb (space group Fm-3m), α-rhombohedral B (space group R-3m), N₂ molecules and O₂ molecules.", "Magnetism: no moments.", "r²SCAN had relaxed the crystal to 13.62 Å³ per atom.", "Band gap (B3LYP): 4.91 eV, direct, at Γ. The conduction bands are as low at a point near k = (0, 0, 0.22), to within 0.01 eV. The nitrate ion also absorbs light near 4.1 eV, by an excitation within the ion, which a band gap leaves out (in water at 303 nm: Holliman et al., 2017, Sci. Rep. 7, 11105). Spin–orbit coupling, which is left out, may narrow this gap. In our tests on 186 insulators with lead, pooled over methods from PBE and r²SCAN to hybrids and G₀W₀, it took 0.3 eV off the gap in the median, and up to 1.4. On this structure r²SCAN's gap is 3.60 eV, and direct. Here k is in the reciprocal axes of the conventional cell."]}, "run_times": {"this_calculation": ["The learned potential PET-MAD, first guess at the structure, which DFT may not use (68 atoms): 22 s on 4 vCPUs (Intel Xeon).", "r²SCAN single point, 2 runs (68 atoms): 27 s (54 k-points) and 53 s (12 k-points, spin-polarised) on 16 vCPUs.", "r²SCAN single point (68 atoms, 4 k-points): 14 s on 4 vCPUs (AMD EPYC).", "r²SCAN relaxation, 2 runs (68 atoms): 22 s (54 k-points, 2 steps) and 40 s (12 k-points, 9 steps) on 16 vCPUs (AMD EPYC).", "B3LYP relaxation (68 atoms, 4 k-points, 10 steps): 1.8 min on 32 vCPUs (AMD EPYC).", "r²SCAN single point with band energies, 2 runs (68 atoms, 12 k-points): 24 s (bands at 16 k-points) and 51 s (bands at 47 k-points) on 16 vCPUs (Intel Xeon).", "B3LYP single point with band energies (68 atoms, 8 k-points, bands at 2 k-points): 79 s on 32 vCPUs (AMD EPYC).", "Together these used 2.6 vCPU-hours."]}}